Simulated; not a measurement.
{"defect": "Al in place of Hf", "place": "8.2 Å from the electrode's outer plane at interface 1, in the monoclinic HfO₂", "stack": "monoclinic HfO₂(010) between Mo(110) electrodes", "series": ["Al in place of the oxide's cation, in a stack of monoclinic HfO₂(010) between Mo(110) electrodes, by its depth"], "model": "The clean cell has 243 atoms and an area of 107 Å², with sides of 10.6 and 10.2 Å. It repeats the electrode and the oxide with no vacuum, so it's a shorted capacitor with two interfaces, whose outer planes of metal are 21.0 Å apart. The electrode is 5 atomic planes of bcc Mo(110). It's strained by +2.5% and −1.0% in the plane, to fit the oxide, which has r²SCAN's lattice. The oxide has its exact formula, with no further oxygen for the electrode. From interface 1 to 2, its planes of 8 cations have 8, 16, 16, 16, 16, 16, 16 and 8 O atoms before, between and after them. The learned potential PET-MAD annealed its faces from 2200 K, with springs that kept the electrode whole and the layers from mixing. r²SCAN took the lowest of 3 such stacks, tried 14 local disturbances on it (none of the last round lowered it by over 0.06 eV), and relaxed its atoms and period. It is one model, and a real interface has many structures.", "method": "Plane-wave PAW DFT, with waves that fade out about a cutoff of 510 eV and end at 561, a shifted 2×2×1 k-mesh and 0.2 eV of Gaussian smearing, extrapolated to none. The meta-GGA r²SCAN and the screened hybrid HSE06 each relaxed all the atoms, and the meta-GGA LAK is a single point on r²SCAN's structures. Each functional's last run had a search for lower electronic states, and a free spin unless a note says otherwise. A hybrid gives the oxide the widest gap of these, and is the least suited to the metal. The learned potential PET-MAD relaxed 13 starts at this site. r²SCAN relaxed 3 of the resulting forms, and then the lowest with its ions moved as for a higher and a lower charge. HSE06 began from r²SCAN's lowest, from any near rival of another charge, and with those moves if a level lay near the Fermi level. Before r²SCAN's lowest form was chosen, another learned potential relaxed 64 distortions of the best so far, and r²SCAN relaxed 1 of the new forms that it gave. The lattice is the clean stack's. Every formation energy includes r²SCAN's step to a 4×4×1 mesh, which is +0.01 eV. The oxide's band edges are its bulk's in the same functional, lined up by the potential at its inner atoms. The cell is neutral, so any charge on the defect comes from the electrodes, whose Fermi level sets it. Every value is for this cell's 9.4 × 10¹³ defects per cm², with no correction to a lone defect. Inside the oxide that density favours smaller charges, lowers a positive defect's levels and raises a negative one's. No value has vibrations or temperature.", "known_errors": "Against 10 measured barriers for electrons, in stacks with stoichiometric interfaces, HSE06 was 1.34 eV off on average (42% of their size), mostly too low. That failed our check, as it did no better between like cases than predicting no change. Against 8 measured barriers for electrons, in stacks with oxidised interfaces, HSE06 was 0.80 eV off on average (25% of their size), mostly too low. That failed our check, as it did no better between like cases than predicting no change. A defect's shift of the barrier had the measured sign in 9 of 9 cases in HSE06, as a median over sites, though 7 of those medians were under 0.1 eV. No formation energy or size of a shift was checked. Where this model's barriers differ from a real gate's, a defect inside the oxide can take another charge there, and its energy differs by about its charge times that. In r²SCAN, doubling the cell's area (at one k-point) lowered the formation energies of charged defects inside the oxide by 0.07 to 0.21 eV in HfO₂ (four cases, averaging 3.5% of their mean size) and by 0.4 to 0.5 eV in SiO₂ (three, 23%). It moved two in amorphous Al₂O₃ by −0.1 and +0.7 eV, the second of which had rebuilt the small cell's glass, and two at an interface by up to 0.06 eV. A harder search, from other random starts, agreed within 0.02 eV in 22 of 23 sampled cases, and lowered one O vacancy in a glass by 1.4 eV (23%). Both used only PET-MAD. Further starts from another learned potential lowered 5 of 50 cases by over 0.1 eV, by a median of 0.4 eV (19%) and up to 4.8, and the method says whether this case had those. No search annealed, so a lower form can still be missed, above all in a glass.", "conventions": "A formation energy exchanges atoms with fcc Al and hcp Hf. A solid element has its r²SCAN structure and no spin, and a hybrid's energy for a metal is a doubtful zero. Edges and peaks count from the Fermi level, and the near atoms' places from the defect, with z rising through the oxide from interface 1 to 2. The barrier runs from the Fermi level to the oxide's conduction edge, and HSE06's is for its own relaxed stack. The bands' shift fades towards a far electrode because the two are shorted. A peak is one in the density of Kohn–Sham states on the oxide's atoms near the defect, between −5 and +2.8 eV, and isn't a charge transition level. An orbital of both spins that lay wholly on those atoms would count as two states. The defect's charge state counts from the clean site, and is inferred from the count of electrons, the spin and the electrode's gain of Bader electrons, where those agree. Other charge states are given if they were found within 0.7 eV in r²SCAN, or 0.35 in HSE06. The electrode's gain is a tenth to four fifths of the charge, since the oxide's polarisation offsets part of it, and its outer layer can take part.", "the_site_in_the_clean_stack_in_r²SCAN": [{"atom": "Hf138", "bonds_angstrom": ["O 2.04", "O 2.05", "O 2.16", "O 2.16", "O 2.17", "O 2.22", "O 2.23"], "bader_charge": 2.73}], "formation_energy_eV": {"HSE06": 2.3, "LAK": 2.23, "r²SCAN": 2.27}, "inferred_charge_state": {"HSE06": "−1", "LAK": "−1", "r²SCAN": "−1"}, "electron_barrier_of_the_clean_interface_eV": {"HSE06": 1.46, "LAK": 1.26, "r²SCAN": 1.12}, "agreement_of_the_functionals": {"formation_energy": "the same sign in all, with a spread of 0.07 eV, or 3% of its mean size"}, "relaxed_structure": {"HSE06": {"bonds_angstrom": {"Al244": {"O130": 1.83, "O142": 1.84, "O154": 1.89, "O148": 1.97, "O122": 2.1}}, "largest_move_of_a_host_atom_angstrom": {"within 5 Å": 0.22, "beyond": 0.08}, "near_atoms_angstrom": {"Al244": [0.0, 0.0, 0.0], "O130": [-0.27, 1.47, -1.06], "O142": [1.53, 0.85, 0.57], "O154": [-1.1, 0.69, 1.37], "O148": [0.82, -1.49, 1.0], "O122": [0.94, -1.03, -1.57], "O126": [-1.73, -1.17, -1.59], "O144": [-1.86, -1.79, 1.06], "Hf134": [1.46, 2.58, -0.5], "Hf158": [2.33, -0.23, 2.1], "Hf132": [2.19, -2.46, -0.49], "O118": [2.28, 1.59, -2.08], "Hf160": [-0.4, -2.46, 2.47], "Hf159": [-2.91, -0.28, 2.01], "O150": [0.1, 3.43, 1.06], "Hf112": [-0.44, -2.47, -2.61], "Hf162": [-1.18, 2.45, 2.47]}}, "r²SCAN": {"bonds_angstrom": {"Al244": {"O130": 1.83, "O142": 1.86, "O154": 1.9, "O148": 1.98, "O122": 2.06}}, "largest_move_of_a_host_atom_angstrom": {"within 5 Å": 0.23, "beyond": 0.07}}}, "other_minima_without_the_electronic_search": {"r²SCAN": [{"eV_higher": 1.19, "bonded_to": "four O"}]}, "electrons": {"HSE06": {"oxide_edges_nearest_the_defect_in_the_clean_stack_eV": {"valence": -4.21, "conduction": 1.47}, "those_edges_as_the_layer_of_defects_shifts_them_eV": {"valence": -3.97, "conduction": 1.72}, "peaks_that_it_adds_in_that_gap": "none found", "bader_electrons_gained_by_the_electrode": -0.25, "bader_charges": {"Al244": 2.58, "O130": -1.47, "O142": -1.46, "O154": -1.48, "O148": -1.49, "O122": -1.46}, "their_changes_from_the_clean_stack": {"O130": -0.1, "O142": -0.1, "O154": -0.11, "O148": -0.08, "O122": -0.05}, "spin_on_the_near_atoms_muB": 0.0, "shift_of_the_oxide's_bands_eV_by_distance_from_that_interface": {"4 Å": 0.13, "7 Å": 0.23, "11 Å": 0.24, "14 Å": 0.16, "17 Å": 0.08}}, "LAK": {"oxide_edges_nearest_the_defect_in_the_clean_stack_eV": {"valence": -3.54, "conduction": 1.27}, "those_edges_as_the_layer_of_defects_shifts_them_eV": {"valence": -3.29, "conduction": 1.52}, "peaks_that_it_adds_in_that_gap": "none found", "bader_electrons_gained_by_the_electrode": -0.26, "bader_charges": {"Al244": 2.6, "O130": -1.47, "O142": -1.46, "O154": -1.48, "O148": -1.49, "O122": -1.46}, "their_changes_from_the_clean_stack": {"O130": -0.1, "O142": -0.1, "O154": -0.11, "O148": -0.08, "O122": -0.05}, "spin_on_the_near_atoms_muB": 0.0, "shift_of_the_oxide's_bands_eV_by_distance_from_that_interface": {"4 Å": 0.13, "7 Å": 0.25, "11 Å": 0.25, "14 Å": 0.17, "17 Å": 0.09}}, "r²SCAN": {"oxide_edges_nearest_the_defect_in_the_clean_stack_eV": {"valence": -3.46, "conduction": 1.13}, "those_edges_as_the_layer_of_defects_shifts_them_eV": {"valence": -3.22, "conduction": 1.36}, "peaks_that_it_adds_in_that_gap": "none found", "bader_electrons_gained_by_the_electrode": -0.24, "bader_charges": {"Al244": 2.59, "O130": -1.45, "O142": -1.44, "O154": -1.46, "O148": -1.47, "O122": -1.44}, "their_changes_from_the_clean_stack": {"O130": -0.11, "O142": -0.1, "O154": -0.12, "O148": -0.09, "O122": -0.06}, "spin_on_the_near_atoms_muB": 0.0, "shift_of_the_oxide's_bands_eV_by_distance_from_that_interface": {"4 Å": 0.12, "7 Å": 0.24, "11 Å": 0.24, "14 Å": 0.17, "17 Å": 0.08}}}, "run_times": ["search of the defect's forms with the learned potential PET-MAD (243 atoms): 115 s on 16 vCPUs (Intel Xeon).", "relaxation with r²SCAN (243 atoms): 127 s on 16 vCPUs (AMD EPYC).", "single point with r²SCAN, 4 runs (243 atoms): 264 to 2,256 s each on 32 vCPUs (AMD EPYC, AMD EPYC 9755).", "relaxation with r²SCAN, 6 runs (243 atoms): 621 to 988 s each on 32 vCPUs (AMD EPYC, AMD EPYC 9755, Intel Xeon).", "relaxations with a learned potential, and not DFT (243 atoms): 14 s on one shared H100.", "single point with HSE06, 2 runs (243 atoms): 216 to 222 s each on one H200.", "relaxation with HSE06 (243 atoms): 44 s on one H100.", "relaxation with HSE06 (243 atoms): 1,656 s on 60 vCPUs (AMD EPYC).", "run in the DFT code that needed a larger machine (243 atoms): 2,866 s on 60 vCPUs (AMD EPYC).", "single point with HSE06 (243 atoms): 274 s on one H100.", "single point with LAK, 2 runs (243 atoms): 887 to 3,094 s each on 32 vCPUs (AMD EPYC, AMD EPYC 9755)."]}